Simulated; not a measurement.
{"property": "hyperfine couplings of a paramagnetic defect, as ESR and ENDOR would see them", "host": "wurtzite ZnO", "formula": "ZnO", "defect": "Ga on a site of Zn next to N on a site of O", "symbol": "Ga_Zn–N_O", "charge": 1, "spin_S": "1/2", "method": "Every coupling is calculated by DFT, and not measured, in the plane-wave PAW program VASP 6.6.1 (a patched build), with the tensors as in Szász, Hornos, Marsman and Gali (Phys. Rev. B 88, 075202). Each is under its method's name: the screened hybrid HSE06; DD-PBE0, an unscreened hybrid with a share of 1/ε∞ = 0.229 of exact exchange (with ε∞ from r²SCAN in our DFT code); the meta-GGA r²SCAN; or the GGA PBEsol. With less exact exchange a trapped carrier tends to spread further. The cell has 140 sites, on r²SCAN's lattice from our DFT code, with the Γ point alone, a cutoff of 405 eV and the PAW files Ga_d_GW, N, O and Zn_GW. The starting structure and the spin came from an earlier search over sites, shapes and spins, in r²SCAN and HSE06 in our DFT code. HSE06 relaxed it at that spin, aiming at forces under 0.05 eV/Å. Each method was then made self-consistent at that one structure and spin, from HSE06's orbitals. To show the one k-point's error, which is probably smaller in the hybrids, PBEsol was also run on a 2×2×2 Monkhorst–Pack mesh. The contact term includes VASP's perturbative term for the core's polarisation at N and O, which VASP finds with a GGA's potential in every method. It leaves out the frozen core's polarisation at Ga and Zn. The calculation is scalar-relativistic, with no spin–orbit coupling, and so has no g shift and no orbital term. It has no vibrations either. Nuclear spins, moments and abundances are from EasySpin's table, after Stone (IAEA INDC(NDS)-0658 and 0650). For Zn the quadrupole moment is from Stone's later table (INDC(NDS)-0833).", "lab_check": "For nuclei other than transition-metal guests' own, the method passed its check against 73 measured couplings of 45 centres: HSE06's median error in a coupling's size was 7%, with 65 within 30%. DD-PBE0's was 7%, r²SCAN's 10% and PBEsol's 19%. HSE06's median error in 16 measured quadrupole couplings' sizes was 8%, and 58 of 71 centres had the point group of their source's model. Signs weren't checked, and many of the measured values were read from abstracts or from others' tables. Another 8 measured centres have no finished calculation.", "known_error": "In tests in HSE06 on a few centres, the largest coupling of the atom with the most spin changed by up to 7% in a cell twice as large (5 centres, in SiC, AlN, Si₃N₄ and HfO₂), by up to 3% with a higher cutoff and finer grids (9 centres), and by under 1% when relaxed further (10). In the first two of those tests, weaker couplings changed by up to 11% and 6%. All of those were at the Γ point. For five more centres in smaller cells of InGaZnO₄, In₂O₃ and ZnO, three of them at a mean-value point, the higher cutoff and finer grids changed none by over 4%. In narrower gaps the spin reaches further, and the errors are larger: for Se⁺ in Si, in PBEsol, 512 sites on a mesh changed the nearest Si's coupling by about 20%, and a weaker one by over a factor of two. Each PAW file was tested on a few small radicals or free ions, against all-electron X2C in PySCF in the same functional, with the coupling's operator by our own code. Each isotope below has VASP's error in a for the worst test with s-like spin, and for the worst with pure p or d spin, whose a comes from polarisation alone, where there was such a test. Those errors are percentages of the all-electron HSE06 value, and a positive one lies on the side away from zero. With p or d spin, much of r²SCAN's and PBEsol's difference from HSE06 in a is this error in the core's treatment, so b and the atoms' spins compare the functionals more fairly. The field gradients weren't tested in that way. Quadrupole couplings of B, Zn, Ga, Ge and In may be somewhat off. Searching 61 defects again, with three times the random moves, found a lower state at 7 of their 183 stable charges (4%).", "definitions": "Couplings are for H = S·A·I, with the state's whole spin S, and include the sign of the isotope's magnetic moment. The isotropic part a is the contact term. The axial part b is half of the dipolar principal value of largest size, so an axial tensor has a + 2b along its axis and a − b across it. At g = 2, 28.0 MHz splits a line by 1 mT. Vzz is the electric field gradient's principal value of largest size, and η is |Vxx − Vyy|/|Vzz|. In the methods other than HSE06, b and Vzz are from the principal values whose axes lie nearest to HSE06's. An atom's spin is the net spin, in electrons, of all the space that is nearer to it than to any other atom, so a vacancy's is shared among its neighbours. The parts by angular momentum are those within its PAW sphere, which misses much of a diffuse orbital and can take in some of a neighbour's. Places are in Å from the defect's middle. They and the axes are in the Cartesian frame of the primitive cell below. A small v is a vacancy.", "notes": ["The a of Zn is rough here, as it leaves out the core's polarisation. VASP's term for that is 15% of it in PBEsol."], "structure_in_HSE06": {"in_words": "One N lies on a 4-fold site of O, with 1 Ga at 1.89 Å and 3 Zn at 1.99 to 2.15 Å. One Ga lies on a 4-fold site of Zn, with 3 O at 1.87 to 1.88 Å and 1 N at 1.89 Å. Those two atoms are 1.89 Å apart.", "atoms_as_element_x_y_z_spin": ["N 0.00 0.91 -0.28 0.71", "Ga 0.00 -0.91 0.28 0.00", "O 1.54 -1.80 -0.31 0.00", "O -1.54 -1.80 -0.31 0.00", "O 0.00 -0.91 2.15 0.01", "Zn 1.64 1.91 0.23 0.02", "Zn -1.65 1.92 0.22 0.02", "Zn -0.01 1.04 -2.43 0.06"]}, "spin_on_all_atoms_by_element": {"HSE06": {"Ga": 0.0, "N": 0.71, "O": 0.19, "Zn": 0.1}, "DD-PBE0": {"Ga": 0.0, "N": 0.7, "O": 0.2, "Zn": 0.1}, "r²SCAN": {"Ga": 0.0, "N": 0.61, "O": 0.27, "Zn": 0.13}, "PBEsol": {"Ga": 0.0, "N": 0.44, "O": 0.39, "Zn": 0.17}, "PBEsol on the mesh": {"Ga": 0.0, "N": 0.46, "O": 0.37, "Zn": 0.17}}, "isotopes": {"⁶⁹Ga": {"I": "3/2", "γ/2π_MHz/T": 10.248, "Q_barn": 0.171, "natural_abundance_percent": 60.108, "tests_on_radicals": {"with s-like spin": {"all_electron_a_in_HSE06_MHz": 1783, "VASP's_error_percent": {"HSE06": -1, "r²SCAN": -3, "PBEsol": 0}}, "with pure p spin": {"all_electron_a_in_HSE06_MHz": -310, "VASP's_error_percent": {"HSE06": 22, "r²SCAN": 31, "PBEsol": 5}}, "VASP's_error_in_b_in_HSE06_percent": -2}}, "¹⁴N": {"I": "1", "γ/2π_MHz/T": 3.078, "Q_barn": 0.02044, "natural_abundance_percent": 99.632, "tests_on_radicals": {"with s-like spin": {"all_electron_a_in_HSE06_MHz": 127, "VASP's_error_percent": {"HSE06": 2, "r²SCAN": 13, "PBEsol": 5}}, "with pure p spin": {"all_electron_a_in_HSE06_MHz": 26.2, "VASP's_error_percent": {"HSE06": 6, "r²SCAN": 67, "PBEsol": 22}}, "VASP's_error_in_b_in_HSE06_percent": 3}}, "⁶⁷Zn": {"I": "5/2", "γ/2π_MHz/T": 2.669, "Q_barn": 0.122, "natural_abundance_percent": 4.1, "tests_on_radicals": {"with s-like spin": {"all_electron_a_in_HSE06_MHz": 577, "VASP's_error_percent": {"HSE06": -2, "r²SCAN": -1, "PBEsol": 0}}, "VASP's_error_in_b_in_HSE06_percent": 3}}, "¹⁷O": {"I": "5/2", "γ/2π_MHz/T": -5.774, "Q_barn": -0.0256, "natural_abundance_percent": 0.038, "tests_on_radicals": {"with s-like spin": {"all_electron_a_in_HSE06_MHz": -275, "VASP's_error_percent": {"HSE06": 3, "r²SCAN": 15, "PBEsol": 6}}, "with pure p spin": {"all_electron_a_in_HSE06_MHz": -58.8, "VASP's_error_percent": {"HSE06": 5, "r²SCAN": 69, "PBEsol": 19}}, "VASP's_error_in_b_in_HSE06_percent": 2}}}, "about_the_shells": "No symmetry was imposed on the runs. The approximate point group has those of the crystal's operations that keep the nearby atoms within 0.07 Å (0.2 Å in a flexible network, if its bonds match), and the main spins and their couplings within 15%, in HSE06 or on a mesh if one was run. Spins and tensors are averaged over it, since the supercell and its k-point often have less symmetry than the defect. Where they split like nuclei by more than that, the group found is too low. A shell is the nuclei of one element that lie about as far from the defect's middle and whose principal values match within about 5% of the largest, by symmetry or by chance. Its values are their mean, and its place, neighbours and axis are those of one of them. Only the defect's own atoms, those with the most spin and the most strongly coupled are given, and none that lies nearly as close to the defect's image in the next cell. The values are for one frozen structure, whose spin can be gathered on fewer atoms than ESR finds. A real centre that hops or tunnels between like distortions shows their average, and one on another of the host's sites may differ.", "approximate_point_group": "Cs", "shells": [{"nucleus": "⁶⁹Ga", "count": 1, "role": "the defect's own", "place_Å": "0.00 -0.91 0.28", "from_the_nearest_atom_with_the_most_spin_Å": 1.89, "neighbours": "3 O at 1.87 to 1.88 Å and 1 N at 1.89 Å", "spin_on_each_atom": {"HSE06": -0.002, "DD-PBE0": -0.001, "r²SCAN": -0.003, "PBEsol": 0.001, "PBEsol on the mesh": 0.001}, "spin_in_its_sphere_in_HSE06": {"s": -0.006, "p": -0.008, "d": 0.008}, "isotropic_a_MHz": {"HSE06": -115, "DD-PBE0": -113, "r²SCAN": -106, "PBEsol": -78.7, "PBEsol on the mesh": -81.9}, "axial_b_MHz": {"HSE06": 2.34, "DD-PBE0": 2.32, "r²SCAN": 2.35, "PBEsol": 2.09, "PBEsol on the mesh": 1.98}, "principal_values_in_HSE06_MHz": [-118, -117, -110], "axis_of_b_in_HSE06": "0.00 0.16 0.99", "quadrupole_coupling_eQVzz/h_MHz": {"HSE06": -17.2, "DD-PBE0": -17.3, "r²SCAN": -18.1, "PBEsol": -19.0, "PBEsol on the mesh": -18.5}, "η_in_HSE06": 0.42}, {"nucleus": "¹⁴N", "count": 1, "role": "the defect's own and the one with the most spin in HSE06", "place_Å": "0.00 0.91 -0.28", "neighbours": "1 Ga at 1.89 Å and 3 Zn at 1.99 to 2.15 Å", "spin_on_each_atom": {"HSE06": 0.713, "DD-PBE0": 0.704, "r²SCAN": 0.606, "PBEsol": 0.436, "PBEsol on the mesh": 0.462}, "spin_in_its_sphere_in_HSE06": {"s": 0.017, "p": 0.465}, "isotropic_a_MHz": {"HSE06": 20.8, "DD-PBE0": 20.0, "r²SCAN": 40.6, "PBEsol": 12.7, "PBEsol on the mesh": 13.4}, "core's_part_of_a_in_HSE06_MHz": -33.5, "axial_b_MHz": {"HSE06": 32.7, "DD-PBE0": 32.4, "r²SCAN": 28.6, "PBEsol": 19.8, "PBEsol on the mesh": 20.7}, "principal_values_in_HSE06_MHz": [86.2, -12.1, -11.7], "axis_of_b_in_HSE06": "0.00 0.27 0.96", "quadrupole_coupling_eQVzz/h_MHz": {"HSE06": 5.35, "DD-PBE0": 5.29, "r²SCAN": 4.4, "PBEsol": 2.97, "PBEsol on the mesh": 3.13}, "η_in_HSE06": 0.28}, {"nucleus": "⁶⁷Zn", "count": 1, "place_Å": "-0.01 1.04 -2.43", "from_the_nearest_atom_with_the_most_spin_Å": 2.15, "neighbours": "3 O at 1.93 to 1.94 Å and 1 N at 2.15 Å", "spin_on_each_atom": {"HSE06": 0.057, "DD-PBE0": 0.058, "r²SCAN": 0.055, "PBEsol": 0.052, "PBEsol on the mesh": 0.055}, "spin_in_its_sphere_in_HSE06": {"s": -0.005, "p": 0.023, "d": 0.035}, "isotropic_a_MHz": {"HSE06": -26.0, "DD-PBE0": -26.7, "r²SCAN": -33.8, "PBEsol": -15.8, "PBEsol on the mesh": -16.1}, "axial_b_MHz": {"HSE06": 8.9, "DD-PBE0": 8.98, "r²SCAN": 8.59, "PBEsol": 7.09, "PBEsol on the mesh": 7.56}, "principal_values_in_HSE06_MHz": [-35.8, -34.0, -8.2], "axis_of_b_in_HSE06": "0.00 -0.07 1.00", "quadrupole_coupling_eQVzz/h_MHz": {"HSE06": 28.8, "DD-PBE0": 28.8, "r²SCAN": 26.5, "PBEsol": 22.1, "PBEsol on the mesh": 23.1}, "η_in_HSE06": 0.22}, {"nucleus": "¹⁷O", "count": 1, "place_Å": "0.00 -0.85 -2.90", "from_the_nearest_atom_with_the_most_spin_Å": 3.16, "neighbours": "4 Zn at 1.94 to 2.03 Å", "spin_on_each_atom": {"HSE06": 0.051, "DD-PBE0": 0.051, "r²SCAN": 0.057, "PBEsol": 0.058, "PBEsol on the mesh": 0.059}, "spin_in_its_sphere_in_HSE06": {"s": 0.002, "p": 0.046}, "isotropic_a_MHz": {"HSE06": -9.67, "DD-PBE0": -9.21, "r²SCAN": -10.4, "PBEsol": -4.81, "PBEsol on the mesh": -5.18}, "core's_part_of_a_in_HSE06_MHz": 7.68, "axial_b_MHz": {"HSE06": -8.98, "DD-PBE0": -9.12, "r²SCAN": -10.0, "PBEsol": -9.59, "PBEsol on the mesh": -9.59}, "principal_values_in_HSE06_MHz": [-27.6, -0.7, -0.66], "axis_of_b_in_HSE06": "0.00 0.63 0.78", "quadrupole_coupling_eQVzz/h_MHz": {"HSE06": -0.98, "DD-PBE0": -0.99, "r²SCAN": -0.98, "PBEsol": -0.84, "PBEsol on the mesh": -0.86}, "η_in_HSE06": 0.17}, {"nucleus": "¹⁷O", "count": 2, "place_Å": "-1.61 1.91 2.20", "from_the_nearest_atom_with_the_most_spin_Å": 3.13, "neighbours": "4 Zn at 1.97 to 1.99 Å", "spin_on_each_atom": {"HSE06": 0.036, "DD-PBE0": 0.037, "r²SCAN": 0.046, "PBEsol": 0.049, "PBEsol on the mesh": 0.05}, "spin_in_its_sphere_in_HSE06": {"s": 0.002, "p": 0.034}, "isotropic_a_MHz": {"HSE06": -8.99, "DD-PBE0": -8.7, "r²SCAN": -10.0, "PBEsol": -6.33, "PBEsol on the mesh": -5.61}, "core's_part_of_a_in_HSE06_MHz": 5.49, "axial_b_MHz": {"HSE06": -6.55, "DD-PBE0": -6.68, "r²SCAN": -8.05, "PBEsol": -8.03, "PBEsol on the mesh": -8.14}, "principal_values_in_HSE06_MHz": [-22.1, -2.47, -2.41], "axis_of_b_in_HSE06": "-0.44 0.24 0.86", "quadrupole_coupling_eQVzz/h_MHz": {"HSE06": -0.5, "DD-PBE0": -0.5, "r²SCAN": -0.6, "PBEsol": -0.56, "PBEsol on the mesh": -0.57}, "η_in_HSE06": 0.47}, {"nucleus": "⁶⁷Zn", "count": 2, "place_Å": "-1.65 1.92 0.22", "from_the_nearest_atom_with_the_most_spin_Å": 2.0, "neighbours": "3 O at 1.96 to 1.99 Å and 1 N at 2.00 Å", "spin_on_each_atom": {"HSE06": 0.018, "DD-PBE0": 0.019, "r²SCAN": 0.024, "PBEsol": 0.026, "PBEsol on the mesh": 0.028}, "spin_in_its_sphere_in_HSE06": {"s": -0.004, "d": 0.021}, "isotropic_a_MHz": {"HSE06": -15.8, "DD-PBE0": -15.7, "r²SCAN": -18.4, "PBEsol": -11.3, "PBEsol on the mesh": -12.8}, "axial_b_MHz": {"HSE06": 2.82, "DD-PBE0": 2.86, "r²SCAN": 3.03, "PBEsol": 2.66, "PBEsol on the mesh": 2.8}, "principal_values_in_HSE06_MHz": [-21.4, -15.9, -10.2], "quadrupole_coupling_eQVzz/h_MHz": {"HSE06": 6.39, "DD-PBE0": 6.48, "r²SCAN": 7.39, "PBEsol": 8.08, "PBEsol on the mesh": 7.92}, "η_in_HSE06": 0.78}, {"nucleus": "¹⁷O", "count": 2, "place_Å": "-1.64 1.93 -2.96", "from_the_nearest_atom_with_the_most_spin_Å": 3.31, "neighbours": "4 Zn at 1.93 to 2.00 Å", "spin_on_each_atom": {"HSE06": 0.019, "DD-PBE0": 0.019, "r²SCAN": 0.023, "PBEsol": 0.024, "PBEsol on the mesh": 0.025}, "spin_in_its_sphere_in_HSE06": {"p": 0.018}, "isotropic_a_MHz": {"HSE06": -1.38, "DD-PBE0": -1.2, "r²SCAN": -1.89, "PBEsol": -0.04, "PBEsol on the mesh": -0.12}, "core's_part_of_a_in_HSE06_MHz": 2.97, "axial_b_MHz": {"HSE06": -3.75, "DD-PBE0": -3.82, "r²SCAN": -4.38, "PBEsol": -4.34, "PBEsol on the mesh": -4.26}, "principal_values_in_HSE06_MHz": [-8.89, 2.47, 2.27], "axis_of_b_in_HSE06": "0.47 -0.29 0.83", "quadrupole_coupling_eQVzz/h_MHz": {"HSE06": -0.59, "DD-PBE0": -0.58, "r²SCAN": -0.5, "PBEsol": -0.34, "PBEsol on the mesh": -0.37}, "η_in_HSE06": 0.22}, {"nucleus": "¹⁷O", "count": 1, "place_Å": "0.00 -0.91 2.15", "from_the_nearest_atom_with_the_most_spin_Å": 3.03, "neighbours": "1 Ga at 1.88 Å and 3 Zn at 2.02 to 2.04 Å", "spin_on_each_atom": {"HSE06": 0.014, "DD-PBE0": 0.014, "r²SCAN": 0.013, "PBEsol": 0.011, "PBEsol on the mesh": 0.013}, "spin_in_its_sphere_in_HSE06": {"p": 0.013}, "isotropic_a_MHz": {"HSE06": -1.92, "DD-PBE0": -1.79, "r²SCAN": -1.2, "PBEsol": -0.16, "PBEsol on the mesh": 0.1}, "core's_part_of_a_in_HSE06_MHz": 2.12, "axial_b_MHz": {"HSE06": -2.77, "DD-PBE0": -2.78, "r²SCAN": -2.67, "PBEsol": -2.09, "PBEsol on the mesh": -2.39}, "principal_values_in_HSE06_MHz": [-7.46, 0.89, 0.83], "axis_of_b_in_HSE06": "0.00 -0.62 0.79", "quadrupole_coupling_eQVzz/h_MHz": {"HSE06": -1.99, "DD-PBE0": -1.97, "r²SCAN": -1.83, "PBEsol": -1.75, "PBEsol on the mesh": -1.72}, "η_in_HSE06": 0.01}], "agreement_between_methods": {"about": "Each is against HSE06. The overlap is 1 − Σ|s − s′|/Σ(|s| + |s′|) over all atoms, and is 1 where their spins are the same. The counts and the mean are over the shells above that have a principal value of 5 MHz or more in HSE06, and the mean is of the changes' sizes, in the principal value whose axis lies nearest to that of HSE06's largest. DD-PBE0 has nearly HSE06's share of exact exchange in this host, so their agreement is little test.", "DD-PBE0": {"overlap_of_the_atoms'_spins": 0.99, "shells_with_the_same_sign_of_a": "8 of 8", "same_strongest_shell": true, "mean_change_in_the_largest_principal_value_percent": 1}, "r²SCAN": {"overlap_of_the_atoms'_spins": 0.89, "shells_with_the_same_sign_of_a": "8 of 8", "same_strongest_shell": true, "mean_change_in_the_largest_principal_value_percent": 15}, "PBEsol": {"overlap_of_the_atoms'_spins": 0.72, "shells_with_the_same_sign_of_a": "8 of 8", "same_strongest_shell": true, "mean_change_in_the_largest_principal_value_percent": 22}}, "host_crystal": {"space_group": "P6_3mc", "primitive_cell_Å": ["3.2354 0.0000 0.0000", "-1.6177 2.8020 0.0000", "0.0000 0.0000 5.2115"], "supercell_matrix": [[2, 4, -1], [1, -3, -1], [-4, -3, -1]], "nearest_image_Å": 12.4}, "run_times": ["a rough start in PBEsol or PBEsol+U, an HSE06 relaxation, and the couplings in HSE06 and then in the three other methods, and in PBEsol on a mesh, in VASP (140 atoms): 6,390 s on 32 vCPUs (AMD EPYC)."]}